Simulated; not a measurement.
{"formula": "Cs2KVF6", "space_group": "R-3m", "property": "surface energy and band edges", "of": {"face": "(0 1 -1 2)", "termination": "half a plane of Cs, with F at 0.30 Å beneath it as cut"}, "method": {"name": "r²SCAN+U (U = 1 eV on V) on a slab, with HSE06 for the band edges that are marked so", "program": "dft", "known_error": "Magnets with a gap are untested, and on ten faces of other crystals ionisation energies were on average 0.8 eV too low in r²SCAN and 0.4 eV off in HSE06, and up to 1.7 and 1.1 too low. No slab in those tests had a U."}, "notes": ["The slab was started in the crystal's magnetic order, and no other was tried at the face.", "The band edges are the crystal's own, and leave out the face's states in the gap.", "The moments are sizes, for each element's outermost atoms, however deep those lie. Each is within a sphere whose radius is about 0.4 of its atom's shortest bond, so a change in that bond at the face changes the value by that alone.", "The cut leaves half of one plane on each side, and a face that ends in a whole plane can have very different values.", "The cut breaks 29.3 Cs–F (3.21 to 3.23 Å) and 4.9 K–F (2.57 Å) bonds per nm², for the two new faces together.", "The slab is bare and stoichiometric. A learned potential (PET-OMat) chose its cut and starting positions, from which r²SCAN+U relaxed it, with its middle held. A reconstruction may have been missed.", "The remaining notes are on the crystal's structure and ground state.", "In our tests on five chlorides and bromides, the gap in r²SCAN with a U was up to 1.5 eV too narrow. We have tested no fluoride, whose gap may be several eV too narrow.", "r²SCAN+U can choose the wrong magnetic order, or give one to a crystal that really has none.", "With a U, an order of the d orbitals can distort a crystal far more than it really does."], "caution": "Some of these results are doubtful; see the notes after them.", "structure": {"cell": {"a": 6.385, "c": 15.72}, "sites": [["Cs", "6c", 0, 0, 0.2492], ["K", "3a", 0, 0, 0], ["V", "3b", 0, 0, 0.5], ["F", "18h", 0.144, 0.856, 0.5719]], "relaxed_in": "r²SCAN+U (U = 1 eV on V)", "starting_structure": "a measured one from the Crystallography Open Database", "slab": {"atoms": 50, "thickness_A": 22.6, "surface_cell": {"a": 6.39, "b": 6.41, "gamma": 90.0}}}, "values": {"surface_energy_J_per_m2": 0.41, "ionisation_energy_eV": 3.22, "electron_affinity_eV": 1.36, "ionisation_energy_hse06_eV": 4.26, "electron_affinity_hse06_eV": 0.58, "gap_at_face_eV": 1.75, "filled_surface_states_above_valence_top_eV": 0.12, "tensile_surface_stress_averaged_over_directions_N_per_m": 0.3, "outer_atoms_move_out_from_slab_middle_A": {"Cs": -0.3}, "moment_within_spheres_of_topmost_atoms_μB": {"V": 1.51}, "their_moment_within_spheres_in_the_crystal_μB": {"V": 1.55}}, "ground_state": {"method": "r²SCAN+U", "program": "dft", "energy_above_hull_meV_per_atom": 0, "magnetic_order": "ferromagnetic", "kind_of_order_is_decided_in_this_method": false}, "notes_on_the_results": {"notes": ["In HSE06 the crystal and the slab may have their open shells in different states, so its band edges are less sure.", "In the slab's middle, the orbitals that have a U started from the crystal's own filling. Near its faces they went on from a thinner slab's, which had started from that too. The free atoms were slightly shaken. Some or all of the outer V ions ended in another filling than the crystal's. The outer ions' other fillings weren't searched, and one may lie lower.", "Another cut of this face gives 0.42 J/m², as the mean of its two sides.", "The remaining notes are on the crystal's structure and ground state.", "The crystal's structure is within 0.1 Å of space group Fm-3m.", "The crystal's relaxation began in space group Fm-3m with 10 atoms in the primitive cell, and didn't keep that symmetry.", "The magnetic order is undecided, since the lowest states are too close to rank with confidence."]}, "run_times": {"this_property": ["The learned potential PET-OMat, first guess at the structure, which DFT may not use (10 atoms): 9 s on 4 vCPUs (AMD EPYC).", "The learned potential PET-OMat, screening and relaxations of candidate slabs, 3 runs (at most 96 atoms): from 64 s (1 face) to 4.2 min (7 faces) on 16 vCPUs (AMD EPYC), summing to 6.8 min.", "r²SCAN+U relaxation in a fixed cell, 11 runs (spin-polarised): from 24 s (20 atoms, 40 k-points, 5 steps) to 5.5 min (50 atoms, 9 k-points, cell with vacuum, 6 steps) on 16 vCPUs, summing to 26 min.", "r²SCAN+U single point, 2 runs (10 atoms, 96 k-points, spin-polarised): 26 to 37 s each on 4 vCPUs (Intel Xeon).", "r²SCAN+U single point, 14 runs (spin-polarised): from 11 s (30 atoms, 4 k-points, cell with vacuum) to 2.6 min (60 atoms, 12 k-points, cell with vacuum) on 16 vCPUs, summing to 15 min.", "r²SCAN+U single point with band energies, 4 runs (spin-polarised, cell with vacuum): from 85 s (60 atoms, 8 k-points, bands at 17 k-points) to 3.7 min (50 atoms, 16 k-points, bands at 20 k-points) on 16 vCPUs, summing to 10 min.", "r²SCAN+U single point with band energies (10 atoms, 50 k-points, bands at 1 k-point, spin-polarised): 12 s on 4 vCPUs (Intel Xeon).", "HSE06 single point with band energies (10 atoms, 50 k-points, bands at 1 k-point, spin-polarised): 23 s on 16 vCPUs (Intel Xeon).", "HSE06 single point, with its SCF unconverged, 2 runs (40 atoms, 4 k-points, spin-polarised, cell with vacuum): 9.8 to 14 min each on 16 vCPUs (Intel Xeon).", "HSE06 single point, 4 runs (4 k-points, spin-polarised, cell with vacuum): from 5.4 min (30 atoms) to 2.3 h (40 atoms) on 16 vCPUs, summing to 3.6 h.", "Together these used 80 vCPU-hours.", "These runs were for 4 cuts of its faces together."]}}